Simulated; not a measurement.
{"material": "perovskite KNbO₃, as a (111) film at +2% biaxial strain", "wanted": "its permittivity, soft modes and gap, as a capacitor's dielectric", "series": ["perovskite KNbO₃, as a (hkl) film at +2% biaxial strain: the film's plane changes", "perovskite KMO₃, as a (111) film at +2% biaxial strain: M changes", "perovskite KNbO₃, as a (111) film under biaxial strain: the strain changes"], "method": "Plane-wave PAW DFT in VASP 6.6.1 (a patched build, r10), at 0 K and without spin, in a neutral periodic cell, K₄Nb₄O₁₂. It has a cutoff of 600 eV, mostly the GW potentials, a correction for Pulay stress, and 16 k-points, moved a quarter of a step off Γ. The learned potential PET-MAD searched for distortions from 33 shaken starts, and PBEsol relaxed its lowest 3 minima and went on from the lowest. Each functional relaxed the atoms and the lattice itself, and went on downhill wherever a vibration at Γ was unstable, alone or with a strain, whose stiffness was taken from the learned potential. So only distortions with this cell's period were tried. The film is a bulk cell with no surfaces, which can stretch and shear out of its plane. Its strain is counted from the stress-free cell's lattice in the same functional, made cubic at its own volume, and is positive in tension. Force constants are by central differences: along all 57 directions in PBEsol, and along the soft and polar ones (11 in r²SCAN+rVV10 and 11 in the LDA) in the others, with PBEsol's between the rest. Optical permittivities and Born charges are by perturbation theory, which VASP doesn't have for meta-GGAs. So each permittivity that is labelled r²SCAN+rVV10 has that functional's structure and forces, but PBEsol's optical part and Born charges on that structure. For fields of 1 MV/cm, the atoms are relaxed at fixed strain under the field's forces on their zero-field Born charges, with the symmetry that the field leaves. Gaps are on a finer mesh through Γ. A hybrid's is for the r²SCAN+rVV10 structure, as PBEsol's gap there plus the hybrid's change from it on a coarse mesh. The dielectric-dependent hybrid is PBE0 with its share of exact exchange set to 1 over PBEsol's mean optical permittivity there. G₀W₀'s gap is likewise PBEsol's plus its change, from PBEsol's orbitals in the primitive cell, with full-frequency screening and the basis extrapolated from cutoffs of 250 and 400 eV.", "definitions": "Permittivities are relative and at fixed strain, for one domain with classical ions at 0 K, and have no part from moving walls, hopping defects or carriers. a, b and c are the conventional axes of the ideal perovskite structure, as this cell deforms them. Where it shears them, values along a, b and c are along the three perpendicular directions that lie nearest to them. A mean is a third of the trace. A numerical range is for every force constant being 0.1 eV/Å² stiffer or softer, and a permittivity is given as over a value where a direction that carries a dipole is too flat to resolve. The permittivity between two fields is the change in electric displacement over the change in field, each applied to the relaxed cell. An axis's soft mode is the lowest transverse vibration that gives at least a tenth of the ions' permittivity along it, or else the one that gives most. Where several give about a tenth, a slight change in the forces can change which that is. Even with no strain, a film's plane can split equal vibrations, and so their share. A negative frequency is an imaginary one. A polar distortion is one that allows a polarisation which the ions on their ideal sites wouldn't, and may be only a dopant's off-centring. Shifts are from the nearest ideal sites, less the anions' mean shift. Their polarisation has no part from the electrons, and includes that of the atoms that move around a dopant or vacancy, which isn't ferroelectricity. Space groups hold within 0.012 Å, and coordinations are Hoppe's effective ones. A cell's framework is the bonds of the cations on Nb's sites, up to 1.3 times each one's mean length. The cell counts as its phase while it keeps most of the ideal framework's bonds, gains few others, and keeps roughly its shape, so it may be tilted, distorted, or rebuilt around a dopant.", "known_errors": ["Against measurements, where the first method is judged by marks that were set beforehand. In these checks alone, a cell with any polar distortion counts as having a 1/ε of 0, since none of the measured crystals is ferroelectric.", "1/ε of titanates and KTaO₃ at room temperature, in r²SCAN+rVV10, PBEsol and the LDA: 5 values are off by a mean 46%, 61% and 32%, or with signs −43%, −61% and −12% (mark 20%). That misses. Scored again afterwards, with each polar cell's own permittivity: 5 values are off by a mean 36%, 42% and 32%, or with signs −33%, −41% and −12%.", "1/ε of rutile, titanates and BaZrO₃ under 50 K, in r²SCAN+rVV10, PBEsol and the LDA: 6 values are off by a mean 32%, 49% and 31%, or with signs −27%, −49% and −2.7% (mark 20%). That misses.", "1/ε between undoped oxides or their axes, in r²SCAN+rVV10, PBEsol and the LDA: 20 changes are off by 23%, 24% and 26% of their mean size (mark 50%); the sign is right in 20, 20 and 20 of 20 (mark 80%). That passes. Scored again afterwards, with each polar cell's own permittivity: 20 changes are off by 24%, 26% and 26% of their mean size; the sign is right in 20, 19 and 20 of 20.", "Whether a crystal, alloy or strained film is ferroelectric when cold, in r²SCAN+rVV10, PBEsol and the LDA: it's right in 17, 15 and 17 of 19 (mark 80%). That passes.", "Anatase's soft mode under strain, with no measurement on strained rutile, in r²SCAN+rVV10, PBEsol and the LDA: 3 changes are off by 113%, 121% and 62% of their mean size (mark 50%); the sign is right in 3, 3 and 3 of 3 (mark 100%). That misses.", "SrTiO₃'s permittivity between ±1 MV/cm at room temperature, from a fit that is probably extrapolated, and which of two directions in rutile a field lowers more, in r²SCAN+rVV10, PBEsol and the LDA: 1 value is off by 39%, 54% and 17%, or with signs 39%, 54% and 17% (mark 30%); the sign is right in 1, 1 and 1 of 1 (mark 100%). That misses.", "Undoped oxides' soft modes at room temperature, in r²SCAN+rVV10, PBEsol and the LDA: 11 values are off by a mean 17%, 27% and 15%, or with signs −14%, −27% and −9% (mark 15%). That misses.", "Lattice constants from rutile to RuO₂, IrO₂ and SnO₂, in r²SCAN+rVV10, PBEsol and the LDA: 6 changes are off by 10%, 17% and 16% of their mean size (mark 20%); the sign is right in 6, 6 and 6 of 6 (mark 100%). That passes.", "Undoped oxides' lattice constants at room temperature, in r²SCAN+rVV10, PBEsol and the LDA: 12 values are off by a mean 0.2%, 0.3% and 1.2%, or with signs −0.2%, −0.3% and −1.2% (mark 0.5%). That passes.", "Undoped oxides' optical permittivity, which for the first method is PBEsol's on its structure, in r²SCAN+rVV10, PBEsol and the LDA: 7 values are off by a mean 15%, 16% and 15%, or with signs 15%, 16% and 15% (mark 10%). That misses.", "Undoped oxides' gaps, mostly optical ones, in HSE06, the dielectric-dependent hybrid, r²SCAN+rVV10, PBEsol and the LDA: 18 values are off by a mean 8%, 6%, 29%, 42% and 40%, or with signs −2.6%, 3.0%, −29%, −42% and −40% (mark 10%); 11 changes are off by 38%, 20%, 38%, 48% and 43% of their mean size (mark 50%); the sign is right in 10, 11, 10, 9 and 10 of 11 (mark 80%). That passes.", "A ferroelectric cell's permittivity is that of one frozen domain. So a dopant or strain that makes it more polar can lower it here, and yet raise it at room temperature, by bringing the Curie point nearer. No such permittivity has a check against measurements.", "A finer k-mesh moved a soft mode's force constant by up to 0.1 eV/Å² in rutile, anatase and SrTiO₃, which is about 3% of a permittivity of 100, and 30% of one of 1,000. Equivalent axes can differ by as much. Four cases were repeated whole on finer meshes, which moved their gaps by under 1%.", "In the first 63 repeats in Quantum ESPRESSO, with other potentials, PBEsol's 1/ε differed by a median 3%. Soft crystals differed more: KTaO₃'s permittivity was about 330 here and 2,500 there, and BaO's 109 and 75.", "The learned potential slightly favours polar forms. Of the first 135 cells that were searched again from another seed, two ended lower, by 1 and 4 meV per formula unit. "], "doubts": ["Some of these results are doubtful; see the notes after them."], "static_permittivity_normal_to_the_film": {"r²SCAN+rVV10": 29.7, "PBEsol": 31.5, "LDA": 47.0}, "static_permittivity_along_a_b_c": {"r²SCAN+rVV10": [28.9, 29.1, 29.1], "PBEsol": [30.9, 31.1, 31.1], "LDA": [43.0, 50.9, 50.9]}, "mean_static_permittivity": {"r²SCAN+rVV10": 29.0, "PBEsol": 31.1, "LDA": 48.3}, "principal_static_permittivities": {"r²SCAN+rVV10": [19.6, 31.8, 35.6], "PBEsol": [21.5, 33.8, 37.9], "LDA": [33.3, 48.5, 63.0]}, "optical_permittivity_along_a_b_c": {"PBEsol on the r²SCAN+rVV10 structure": [5.24, 5.24, 5.24], "PBEsol": [5.28, 5.28, 5.28], "LDA": [5.56, 5.63, 5.63]}, "normal to the film": {"static_permittivity's_numerical_range": {"r²SCAN+rVV10": [29.4, 30.0], "PBEsol": [31.2, 31.8], "LDA": [46.3, 47.8]}, "permittivity_between_fields_of_±1_MV_per_cm": {"r²SCAN+rVV10": 29.6, "PBEsol": 31.5, "LDA": 47.8}, "polarisation_gained_in_each_field_uC_per_cm2": {"r²SCAN+rVV10": [2.54, 2.53], "PBEsol": [2.71, 2.7], "LDA": [4.11, 4.18]}, "energy_stored_in_each_field_J_per_cm3": {"r²SCAN+rVV10": [1.27, 1.25], "PBEsol": [1.35, 1.35], "LDA": [2.08, 2.08]}}, "soft_mode_along_a_b_c_per_cm": {"r²SCAN+rVV10": [254, 242, 242], "PBEsol": [247, 236, 236], "LDA": [212, 189, 189]}, "its_share_of_the_ions'_permittivity": {"r²SCAN+rVV10": [0.74, 0.51, 0.51], "PBEsol": [0.74, 0.49, 0.49], "LDA": [0.62, 0.54, 0.54]}, "the_cell's_lowest_and_highest_optical_vibration_per_cm": {"PBEsol": [114, 866]}, "gap_eV": {"r²SCAN+rVV10": 2.78, "PBEsol": 2.33, "LDA": 2.04, "HSE06": 3.75, "dielectric-dependent hybrid": 4.0, "G₀W₀": 4.11}, "dielectric-dependent_hybrid's_share_of_exact_exchange": 0.191, "space_group": {"r²SCAN+rVV10": "Cm, with a polar distortion", "PBEsol": "Cm, with a polar distortion", "LDA": "Cm, with a polar distortion"}, "a_b_c_A": {"r²SCAN+rVV10": [4.041, 4.05, 4.05], "PBEsol": [4.039, 4.047, 4.047], "LDA": [4.0, 4.0, 4.0]}, "angles_deg": {"r²SCAN+rVV10": [91.1, 91.2, 91.2], "PBEsol": [91.1, 91.2, 91.2], "LDA": [91.3, 91.2, 91.3]}, "volume_per_formula_unit_A3": {"r²SCAN+rVV10": 66.24, "PBEsol": 66.11, "LDA": 63.95}, "mean_polar_shift_of_Nb_along_a_b_c_A": {"r²SCAN+rVV10": [-0.129, 0.128, 0.128], "PBEsol": [-0.126, 0.125, 0.125], "LDA": [-0.107, 0.097, 0.098]}, "polarisation_of_the_ions'_shifts_by_formal_charges_uC_per_cm2": {"r²SCAN+rVV10": 30.0, "PBEsol": 29.5, "LDA": 24.7}, "mean_angle_at_the_anions_that_join_octahedra_deg": {"r²SCAN+rVV10": 170.2, "PBEsol": 170.4, "LDA": 171.9}, "as_a_film": {"normal_along_a_b_c": [0.58, 0.58, 0.58], "mean_stress_in_the_plane_GPa": {"r²SCAN+rVV10": 5.1, "PBEsol": 4.9, "LDA": 5.7}, "energy_over_the_stress-free_cell_meV_per_formula_unit": {"r²SCAN+rVV10": 42.5, "PBEsol": 40.2, "LDA": 45.6}}, "what_explains_them_in_r²SCAN+rVV10": {"by_element": {"K": {"mean_bond_A": 2.852, "shortest_bond_A": 2.735, "coordination": 11.7, "largest_shift_A": 0.13, "mean_PBEsol_born_charge_along_a_b_c_e": [1.17, 1.17, 1.17]}, "Nb": {"mean_bond_A": 1.963, "shortest_bond_A": 1.888, "coordination": 5.0, "largest_shift_A": 0.22, "mean_PBEsol_born_charge_along_a_b_c_e": [7.53, 7.48, 7.48]}, "O": {"largest_shift_A": 0.02, "mean_PBEsol_born_charge_along_a_b_c_e": [-2.9, -2.88, -2.88]}}, "framework's_bonds": {"ideal": 24, "lost": 0, "new": 0}, "valence_edge": {"over_the_mean_potential_at_the_oxygen_cores_eV": 122.26, "elements'_shares": {"O": 1.0}}, "conduction_edge": {"over_the_mean_potential_at_the_oxygen_cores_eV": 125.04, "elements'_shares": {"Nb": 0.8, "O": 0.18}}}, "changes": {"from": "perovskite KNbO₃, as a (111) film at 0% biaxial strain", "1000 over the static permittivity normal to the film": {"r²SCAN+rVV10": 13.2, "PBEsol": 12.6, "LDA": 10.2, "methods_agree_on_the_sign": "yes"}, "1000 over the mean static permittivity": {"r²SCAN+rVV10": 11.2, "PBEsol": 10.6, "LDA": 8.1, "methods_agree_on_the_sign": "yes"}, "the permittivity between fields of ±1 MV/cm normal to the film": {"r²SCAN+rVV10": -20.9, "PBEsol": -23.1, "LDA": -149.2, "methods_agree_on_the_sign": "yes"}, "the gap, in eV": {"r²SCAN+rVV10": 0.21, "PBEsol": 0.21, "LDA": 0.13, "HSE06": 0.22, "dielectric-dependent hybrid": 0.3, "G₀W₀": 0.28, "methods_agree_on_the_sign": "yes"}}, "r²SCAN+rVV10_structure": {"cell_A": [[3.994, 4.012, -0.075], [4.087, -4.087, 0.0], [0.093, 0.075, -8.099]], "fractional_positions": {"K": "0.9999 0.9916 0.4958; 0.9999 0.9916 0.9958; 0.4999 0.4916 0.4958; 0.4999 0.4916 0.9958", "Nb": "0.0001 0.4785 0.7392; 0.0001 0.4785 0.2392; 0.5001 0.9785 0.7392; 0.5001 0.9785 0.2392", "O": "0.0009 0.5080 0.5068; 0.0009 0.5080 0.0068; 0.2477 0.2612 0.7535; 0.5009 0.0080 0.5068; 0.2477 0.2612 0.2535; 0.5009 0.0080 0.0068; 0.2513 0.7607 0.7547; 0.2513 0.7607 0.2547; 0.7513 0.2607 0.7547; 0.7477 0.7612 0.7535; 0.7513 0.2607 0.2547; 0.7477 0.7612 0.2535"}}, "notes_on_the_results": {"doubts": ["In PBEsol and the LDA the cell is polar, so its permittivity may be a frozen ferroelectric's, and far from that at room temperature."]}, "run_times": ["a search with the learned potential PET-MAD, 2 runs (20 atoms): 61 to 110 s each on 16 vCPUs (AMD EPYC).", "PBEsol relaxation in VASP, 10 runs (20 atoms): 113 to 534 s each on 16 vCPUs (AMD EPYC, Intel Xeon).", "PBEsol forces on displaced atoms in VASP, 4 runs (20 atoms): 664 to 1,205 s each on 16 vCPUs (AMD EPYC, Intel Xeon).", "r²SCAN+rVV10 relaxation in VASP, 3 runs (20 atoms): 557 to 1,376 s each on 16 vCPUs (AMD EPYC, Intel Xeon).", "PBEsol permittivity and Born charges by perturbation theory in VASP, 4 runs (20 atoms): 530 to 769 s each on 16 vCPUs (AMD EPYC, Intel Xeon).", "r²SCAN+rVV10 forces on displaced atoms in VASP, 5 runs (20 atoms): 650 to 945 s each on 16 vCPUs (AMD EPYC).", "r²SCAN+rVV10 relaxation under constant forces in VASP, 4 runs (20 atoms): 707 to 1,046 s each on 16 vCPUs (AMD EPYC).", "PBEsol relaxation under constant forces in VASP, 4 runs (20 atoms): 138 to 232 s each on 16 vCPUs (AMD EPYC, Intel Xeon).", "LDA relaxation in VASP, 4 runs (20 atoms): 313 to 500 s each on 16 vCPUs (AMD EPYC, Intel Xeon).", "LDA forces on displaced atoms in VASP, 2 runs (20 atoms): 559 to 652 s each on 16 vCPUs (AMD EPYC).", "LDA permittivity and Born charges by perturbation theory in VASP, 2 runs (20 atoms): 450 to 540 s each on 16 vCPUs (AMD EPYC, Intel Xeon).", "LDA relaxation under constant forces in VASP, 4 runs (20 atoms): 152 to 483 s each on 16 vCPUs (AMD EPYC, Intel Xeon).", "r²SCAN+rVV10 levels on a fine mesh in VASP (20 atoms): 283 s on 16 vCPUs (Intel Xeon).", "PBEsol levels on a fine mesh in VASP, 3 runs (20 atoms): 142 to 246 s each on 16 vCPUs (AMD EPYC, Intel Xeon).", "LDA levels on a fine mesh in VASP (20 atoms): 224 s on 16 vCPUs (AMD EPYC).", "HSE06 single point in VASP, 2 runs (20 atoms): 338 to 599 s each on 32 vCPUs (AMD EPYC).", "dielectric-dependent hybrid single point in VASP (20 atoms): 467 s on 32 vCPUs (AMD EPYC).", "PBEsol levels corrected by G₀W₀ in VASP (5 atoms): 1,338 s on 32 vCPUs (Intel Xeon)."]}